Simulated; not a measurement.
{"formula": "Na5RuO5", "space_group": "C2/m", "property": "relaxed structure and formation energy", "method": {"name": "r²SCAN", "program": "dft", "known_error": "On oxides and halides in our tests, it missed measured formation enthalpies by 0.07 eV per atom and volumes by 1% on average. Its competing phases and elements may have used any of our builds. Put on one zero, their energies agreed within 0.13 meV per atom in nine of ten, but about one magnetic run in fifty ended in another state."}, "notes": ["A learned potential took the relaxation's first steps, and DFT finished it. No distortion of lower symmetry was looked for, except any that an order of spins or orbitals brings, so the crystal may be unstable against one.", "The hull is built from a list of measured and predicted phases of these elements, in the same method. Most of those were relaxed by a learned potential and then loosely by DFT, which in a few left the potential's cell as it was.", "In our tests the cohesive energies of 22 transition metals missed by 0.4 eV per atom on average, and a compound carries its elements' errors in proportion.", "A label such as Na1 counts that element's sites, in the structure's order.", "The formation energy is relative to bcc Na, hcp Ru and O₂ molecules.", "Our list of phases has no other structure of this formula, so none was compared.", "Its gap is called direct or indirect in the zone of the magnetic cell, which is twice as large as the crystal's primitive cell and folds its bands.", "The calculation leaves out spin–orbit coupling, which is strong on Ru, and can change or remove the moments, and with them the order and any gap.", "r²SCAN can choose the wrong magnetic order, or give one to a crystal that really has none."], "caution": "Some of these results are doubtful; see the notes after them.", "values": {"formation_energy_eV_per_atom": -1.472, "energy_above_hull_meV_per_atom": 60, "cohesive_energy_eV_per_atom": 3.82, "band_gap_eV": 0.4, "gap_is_direct": false, "least_direct_gap_eV": 0.42, "density_g_per_cm3": 3.57, "volume_Å3_per_atom": 12.53, "magnetic_order": "antiferromagnetic", "kind_of_order_is_decided_in_this_method": true, "net_moment_μB_per_formula_unit": 0.0, "dimensions_of_bonding": 3, "is_polar": false, "nearest_neighbours_Å": {"Ru–O": 1.94, "Na–O": 2.19}, "neighbours": {"Na1": "4 O (2 at 2.19 and 2 at 2.30 Å) [NaO₄ square, angles 76 to 104°]", "Na2": "5 O at 2.23 to 2.52 Å [distorted NaO₅ square pyramid]", "Na3": "5 O at 2.21 to 2.38 Å [distorted NaO₅ square pyramid]", "Ru": "6 O (2 at 1.94, 2 at 1.97 and 2 at 2.16 Å) [RuO₆ octahedron, uneven bonds]", "O1": "2 Ru at 2.16 Å and 4 Na (2 at 2.33 and 2 at 2.39 Å)", "O2 and O3": "1 Ru at 1.94 to 1.97 Å and 5 Na at 2.19 to 2.52 Å"}, "shortest_distances_of_other_pairs_Å": {"Na–Na": 2.87, "Na–Ru": 3.17}, "lowest_mixture_of_other_formulas": [{"formula": "Na3RuO4", "space_group": "C2/m", "share_of_atoms": 0.727, "formation_energy_eV_per_atom": -1.598, "structure_is_from": "the Materials Project"}, {"formula": "Na2O", "space_group": "Fm-3m", "share_of_atoms": 0.273, "formation_energy_eV_per_atom": -1.356, "structure_is_from": "the Materials Project"}], "energy_above_that_mixture_meV_per_atom": 60}, "structure": {"cell": {"a": 10.608, "b": 4.328, "c": 6.333, "beta": 108.53}, "sites": [["Na", "2a", 0, 0, 0], ["Na", "4i", 0.3049, 0, 0.1808], ["Na", "4i", 0.3221, 0, 0.6419], ["Ru", "2c", 0, 0, 0.5], ["O", "2d", 0, 0.5, 0.5], ["O", "4i", 0.1318, 0, 0.3456], ["O", "4i", 0.1419, 0, 0.7908]], "relaxed_in": "r²SCAN", "before_relaxation": {"source": "a calculated one from the Alexandria database", "space_group": "C2/m", "cell": {"a": 10.71, "b": 4.456, "c": 6.418, "beta": 108.54}, "sites": [["Na", "2a", 0, 0, 0], ["Na", "4i", 0.3079, 0, 0.1827], ["Na", "4i", 0.3235, 0, 0.6415], ["Ru", "2c", 0, 0, 0.5], ["O", "2d", 0, 0.5, 0.5], ["O", "4i", 0.132, 0, 0.3455], ["O", "4i", 0.1427, 0, 0.7905]]}}, "notes_on_the_results": {"notes": ["Through its 4 O, Na1 shares edges with 2 Na and 2 Ru, and corners with 12 Na (Na–O–Na 96 to 169°). Through its 5 O, Na2 shares edges with 6 Na and 2 Ru, and corners with 7 Na (Na–O–Na 90 to 180°) and 2 Ru. Through its 5 O, Na3 shares edges with 5 Na and 3 Ru, and corners with 9 Na (Na–O–Na 90 to 180°). Through its 6 O, Ru shares edges with 12 Na, and corners with 4 Na and 2 Ru (Ru–O–Ru 180°).", "Without a U, the gap in r²SCAN of a compound with moments on an open d shell can be several times too narrow."]}, "run_times": {"relaxation_and_ground_state": ["The learned potential PET-MAD, first guess at the structure, which DFT may not use (11 atoms): 10 s on 4 vCPUs (Intel Xeon).", "r²SCAN single point, 6 runs (11 atoms): from 9 s (100 k-points, light settings) to 22 s (96 k-points, spin-polarised, light settings) on 4 vCPUs (Intel Xeon), summing to 88 s.", "r²SCAN single point, 7 runs (spin-polarised): from 9 s (22 atoms, 48 k-points, light settings) to 20 s (22 atoms, 144 k-points) on 16 vCPUs (Intel Xeon), summing to 96 s.", "r²SCAN relaxation (11 atoms, 135 k-points, spin-polarised, 5 steps): 10 s on 16 vCPUs (Intel Xeon).", "r²SCAN single point with band energies, 2 runs (22 atoms, 144 k-points, spin-polarised): 24 s (bands at 40 k-points) and 48 s (bands at 141 k-points) on 16 vCPUs (Intel Xeon).", "Together these used 54 vCPU-minutes."]}}